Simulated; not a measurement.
{"formula": "Ca3Ni2Sn2", "space_group": "Pbcm", "property": "relaxed structure and formation energy", "method": {"name": "r²SCAN", "program": "dft", "known_error": "On alloys and other crystals with few anions or none in our tests, it missed measured formation enthalpies by 0.05 eV per atom and volumes by 1.5% on average. Its competing phases and elements may have used any of our builds. Put on one zero, their energies agreed within 0.13 meV per atom in nine of ten, but about one magnetic run in fifty ended in another state."}, "notes": ["A learned potential took the relaxation's first steps, and DFT finished it. No distortion of lower symmetry was looked for, except any that an order of spins or orbitals brings, so the crystal may be unstable against one.", "The values with spin–orbit coupling rest on a further run, with no atom moved. All the others leave it out.", "The hull is built from a list of measured and predicted phases of these elements, in the same method. Most of those were relaxed by a learned potential and then loosely by DFT, which in a few left the potential's cell as it was.", "In our tests the cohesive energies of 22 transition metals missed by 0.4 eV per atom on average, and a compound carries its elements' errors in proportion.", "The states at the Fermi level are averaged over about 0.1 eV.", "A label such as Ca1 counts that element's sites, in the structure's order.", "The formation energy is relative to fcc Ca, ferromagnetic fcc Ni and grey Sn.", "Our list of phases has no other structure of this formula, so none was compared.", "r²SCAN puts grey tin, the reference for Sn, about 0.1 eV per atom too far below white tin, the metal (against the real difference in Mehl et al., arXiv:2010.07168). So a metal's formation energy can be about 0.1 eV too high for each Sn atom, as our fit to measured intermetallics also finds, with a wide scatter. That changes its energy above the hull only where elemental Sn is a competing phase."], "structure": {"cell": {"a": 5.781, "b": 8.444, "c": 13.343}, "sites": [["Ca", "4d", 0.1545, 0.2454, 0.25], ["Ca", "8e", 0.3508, 0.6064, 0.5995], ["Ni", "8e", 0.1117, 0.5272, 0.0829], ["Sn", "4c", 0.1341, 0.25, 0], ["Sn", "4d", 0.3282, 0.5922, 0.25]], "relaxed_in": "r²SCAN", "before_relaxation": {"source": "a calculated one from the Alexandria database", "space_group": "Pbcm", "cell": {"a": 5.823, "b": 8.502, "c": 13.42}, "sites": [["Ca", "4d", 0.1517, 0.2466, 0.25], ["Ca", "8e", 0.3508, 0.6059, 0.5997], ["Ni", "8e", 0.114, 0.5273, 0.0835], ["Sn", "4c", 0.135, 0.25, 0], ["Sn", "4d", 0.3322, 0.5936, 0.25]]}}, "values": {"formation_energy_eV_per_atom": -0.532, "energy_above_hull_meV_per_atom": 11, "cohesive_energy_eV_per_atom": 3.69, "band_gap_eV": 0.0, "states_at_fermi_level_per_eV_per_atom": 0.42, "unenhanced_sommerfeld_coefficient_mJ_per_K2_per_mol_of_atoms": 0.98, "density_g_per_cm3": 4.84, "volume_Å3_per_atom": 23.26, "magnetic_order": "none", "formation_energy_with_spin_orbit_eV_per_atom": -0.533, "band_gap_with_spin_orbit_eV": 0.0, "states_at_fermi_level_with_spin_orbit_per_eV_per_atom": 0.42, "dimensions_of_bonding": 3, "is_polar": false, "nearest_neighbours_Å": {"Ni–Sn": 2.59, "Ca–Ni": 2.88, "Ca–Sn": 3.08}, "neighbours": {"Ca1": "5 Sn at 3.08 to 3.34 Å, 4 Ni (2 at 3.27 and 2 at 3.28 Å) and 6 Ca (2 at 3.71 and 4 at 3.76 Å)", "Ca2": "4 Ni (2 at 2.88 to 2.91 and 2 at 3.31 to 3.40 Å), 5 Sn at 3.21 to 3.52 Å and 5 Ca at 3.60 to 3.76 Å", "Ni": "3 Sn (1 at 2.59, 1 at 2.60 and 1 at 2.62 Å), 1 Ni at 2.60 Å and 6 Ca (2 at 2.88 to 2.91 and 4 at 3.27 to 3.40 Å)", "Sn1": "4 Ni (2 at 2.59 and 2 at 2.60 Å) and 8 Ca at 3.33 to 3.52 Å [distorted icosahedron]", "Sn2": "2 Ni at 2.62 Å (117° apart) and 7 Ca at 3.08 to 3.26 Å"}, "lowest_mixture_of_other_formulas": [{"formula": "Ca2Sn", "space_group": "Pnma", "share_of_atoms": 0.429, "formation_energy_eV_per_atom": -0.766, "structure_is_from": "the Materials Project"}, {"formula": "Ca2NiSn2", "space_group": "C2/m", "share_of_atoms": 0.357, "formation_energy_eV_per_atom": -0.602, "structure_is_from": "OQMD"}, {"formula": "Ni", "share_of_atoms": 0.214}], "energy_above_that_mixture_meV_per_atom": 11}, "notes_on_the_results": {"notes": ["No lower state came from starting with parallel or opposed spins."]}, "run_times": {"relaxation_and_ground_state": ["The learned potential PET-OMat, first guess at the structure, which DFT may not use (28 atoms): 11 s on 4 vCPUs (AMD EPYC).", "r²SCAN single point (28 atoms, 16 k-points, spin-polarised): 79 s on 4 vCPUs (Intel Xeon).", "r²SCAN single point, 10 runs: from 20 s (28 atoms, 48 k-points, light settings) to 60 s (28 atoms, 48 k-points, spin-polarised, light settings) on 16 vCPUs (Intel Xeon), summing to 7.0 min.", "r²SCAN relaxation (28 atoms, 60 k-points, 5 steps): 48 s on 16 vCPUs (Intel Xeon).", "r²SCAN single point with band energies (28 atoms, 105 k-points, bands at 100 k-points): 1.7 min on 16 vCPUs (Intel Xeon).", "r²SCAN single point with density of states (28 atoms, 32 k-points, 256-point k-mesh for the density of states): 65 s on 16 vCPUs (Intel Xeon).", "r²SCAN+SOC single point with density of states (28 atoms, 32 k-points, 256-point k-mesh for the density of states): 3.1 min on 16 vCPUs (Intel Xeon).", "Together these used 3.8 vCPU-hours."]}}